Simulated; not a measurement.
{"film": "amorphous In–Ga–Zn oxide (In:Ga:Zn = 5:1:3)", "defect": "an oxygen vacancy", "method": "Plane-wave PAW DFT in VASP 6.6.1, with the potentials In_d, Ga_d_GW, Zn, O and H, at 450 eV, in a periodic amorphous cell of about 72 metal atoms, made self-consistent at the one k-point (¼, ¼, ¼). Each run begins with a rough one in PBEsol, which in a charged cell gives a BRMIX warning, as it starts from neutral atoms. Every run is a single point at a structure that r²SCAN relaxed in our DFT code, in a cell that a learned potential had quenched. A defect's structure is a minimum from a search about one site. It needn't be the lowest there, nor its charge the stable one. The cell has one defect for about 100 O, and a uniform background cancels any charge. Its O are matched to the perfect film's by the least movement, which also names any vacant site, and a distance from the defect is from the nearest of that site and its H. r²SCAN and LAK are meta-GGAs, and HSE06 is a screened hybrid. A quadrupole coupling, as NMR sees it, is C_Q = eQV_zz/h, where V_zz is the largest principal value in size of the electric field gradient at the nucleus, with the atoms at rest and no spin. η is that tensor's asymmetry, from 0 to 1, and near 1 the sign of C_Q means little. Q is 2.85783 for ²H, −25.58 for ¹⁷O, 772 for ¹¹⁵In, 107 for ⁷¹Ga and 122 for ⁶⁷Zn, in mb (Pyykkö, Mol. Phys. 116, 1328, 2018), the last good to 8%. The cores are frozen, so their polarisation is left out. The atoms described are any H, any hydroxyl's O, the nearest metal to any H on metal and, where electrons are trapped, the nearby metal or pair of metals whose spheres gain most s electrons in r²SCAN. Beside an H, those must also match the metals that hold the electrons in our DFT code. If that leaves no O or no metal, the most changed one is added, which is that within 4 Å whose 1s level the defect moves most, up or down. In, Ga and Zn count as bonded to O within 2.65, 2.35 and 2.5 Å, and to H within 2.45, 2.2 and 2.25, and H to O within 1.3.", "film's_making": "The film is modelled by 6 cubic, periodic and stoichiometric cells of 168 atoms, with no surface and no hydrogen of their own. A learned potential cooled each from a melt, at 10 K/ps from 1,900 to 700 K, at no pressure. 2 more of this film's cells were dropped for beginning to crystallise. r²SCAN relaxed the cells to zero pressure, though a cube keeps a shear stress of about 1 GPa, and aged them: it put a vacancy (neutral, and +2) or a proton at each O, or a hydride beside each metal atom, relaxed, undid that and relaxed again, and kept any form that was over 0.04 eV lower with no O–O or metal–metal bond. A wider search can still find lower ones. A sputtered or ALD film isn't made so, and its structure may differ.", "known_errors": "Against PySCF's r²SCAN with all electrons in 11 small molecules, the gradients at In, Ga and Zn were on average 10 to 12% too small with the usual potentials, and 2 to 4% with semicore ones, which free the next s and p shells. With either they were about 4% too small at O, and 3% too large at H. In four cells of amorphous InGaZnO₄, semicore potentials raised In's by 10%, Ga's by 9% and Zn's by 4%. No value here is corrected for that. In five defects' cells with the usual potentials, a cutoff of 600 eV or four k-points moved an element's in r²SCAN by under 1% on average. No larger cell was tried, and no second code has repeated a film.", "lab_check": "Against seven measured couplings of Zn, Ga and O in crystalline oxides and hydroxides, r²SCAN's median miss was 20%, which misses our bar of 15%, LAK's 20% and HSE06's 18%. r²SCAN's were 20 to 26% too small at three Ga, 43% at the one Zn, and up to 17% too large at three O. With semicore potentials, which we tried afterwards, its median miss was 18%. We found none at In or H, or in a film.", "series": "Quadrupole couplings: oxygen vacancies in amorphous In–Ga–Zn oxide (In:Ga:Zn = 5:1:3)", "cell": {"name": "cell 4, site 84", "atoms_with_no_defect": "In40 Ga8 Zn24 O96", "side_Å": 13.02, "film's_density_g/cm³": 6.31}, "charge": "+2", "metals_about_the_vacant_site_in_the_perfect_film": "In2Zn2", "atoms_within_4_Å_of_the_defect_or_described_below,_by_their_numbers_in_this_cell,_xyz_in_Å": "the vacant site: 0.00 0.00 0.00; Zn 65: 0.36 1.04 1.99; O 144: 0.66 2.42 0.74; In 4: 0.35 2.19 -1.40; Zn 54: 0.50 -2.01 1.87; In 1: 2.72 -0.46 -0.58; O 78: -0.49 0.91 -2.70; O 95: 2.00 -2.17 0.45; O 132: 2.28 1.42 -1.40; O 148: 1.61 -1.49 -2.20; O 97: 1.31 -0.39 2.81; Ga 43: 0.08 -0.81 -3.02; O 134: -1.43 -1.94 2.03; O 98: -1.37 -1.71 -2.37; O 129: -3.22 0.52 0.02; Zn 68: -2.83 -0.83 -1.49; O 149: -1.25 0.89 2.99; O 133: -1.58 3.15 -0.93; O 127: 3.54 0.80 0.93; Zn 58: 1.60 -3.23 -1.29; Zn 70: -3.03 1.34 2.16", "about_this_form": ["The film doesn't go back once this defect is undone, so its changes include a lasting rearrangement."], "nuclei": [{"nucleus": "¹⁷O of atom 144", "is": "the most changed O within 4 Å", "neighbours_(and_how_many_O_each_metal_has)": "Zn at 1.89 Å (3 O), In at 2.18 Å (5 O), In at 2.27 Å (5 O), In at 2.27 Å (5 O)", "from_the_defect_Å": 2.61, "in_the_perfect_film": "Zn at 1.98 Å (4 O), In at 2.12 Å (5 O), In at 2.17 Å (5 O), In at 2.26 Å (6 O)", "moved_from_there_Å": 0.17, "in_the_perfect_film_in_r²SCAN": {"C_Q_MHz": 2.4, "η": 0.7}, "C_Q_MHz": {"r²SCAN": -2.12, "LAK": -2.05, "HSE06": -2.05}, "η": {"r²SCAN": 0.78, "LAK": 0.74, "HSE06": 0.87}}, {"nucleus": "⁶⁷Zn of atom 65", "is": "the most changed metal within 4 Å", "neighbours": "O at 1.89, 1.90 and 1.90 Å; nearest metal Zn at 3.06 Å", "from_the_defect_Å": 2.28, "in_the_perfect_film": "O at 1.94, 1.98, 1.98 and 1.98 Å; nearest metal Zn at 2.88 Å", "moved_from_there_Å": 0.31, "in_the_perfect_film_in_r²SCAN": {"C_Q_MHz": 16.6, "η": 0.82}, "C_Q_MHz": {"r²SCAN": 54.9, "LAK": 55.7, "HSE06": 55.6}, "η": {"r²SCAN": 0.23, "LAK": 0.22, "HSE06": 0.26}}], "other_atoms_within_4_Å": {"columns": "the atom (and its neighbours), its distance from the defect in Å, C_Q in MHz in the perfect film in r²SCAN, the same here in r²SCAN, LAK and HSE06, and η here in r²SCAN", "rows": ["In 4 (5 O, was 6 O) 2.62 -175 205 201 217 0.39", "Zn 54 (4 O) 2.79 21.5 27.2 27.7 27.5 0.11", "In 1 (5 O, was 6 O) 2.82 -266 170 168 180 0.99", "O 78 (InGaZn, was InGaZn2) 2.89 2.49 4.60 4.23 4.82 0.46", "O 95 (In2Zn2) 2.99 -1.73 2.02 1.90 -2.16 0.92", "O 132 (In3) 3.02 4.86 4.30 4.03 4.52 0.46", "O 148 (In2GaZn) 3.10 -3.70 -3.26 -3.05 -3.37 0.74", "O 97 (Zn4) 3.13 1.66 1.90 1.91 1.91 0.57", "Ga 43 (4 O) 3.13 14.3 10.3 10.3 10.7 0.21", "O 134 (InGaZn, was InGaZn2) 3.15 3.73 6.15 5.73 6.35 0.31", "O 98 (GaZn2) 3.23 4.46 4.63 4.28 4.80 0.69", "O 129 (In2Zn2) 3.26 1.53 3.18 2.95 3.34 0.39", "Zn 68 (4 O) 3.30 35.0 -21.3 -21.6 -22.4 0.56", "O 149 (In2Zn2) 3.36 2.37 2.60 2.56 2.70 0.47", "O 133 (In4) 3.65 -1.36 -1.18 -1.14 -1.22 0.67", "O 127 (In3Zn) 3.74 1.32 1.53 1.55 1.60 0.52", "Zn 58 (4 O) 3.83 -28.2 -29.6 -29.9 -31.0 0.23", "Zn 70 (5 O) 3.96 21.7 -19.1 -19.4 -19.8 0.45"]}, "run_times": ["r²SCAN ground state, with core levels and field gradients, in VASP, 2 runs (167 to 168 atoms): 646 to 704 s each on 16 vCPUs (AMD EPYC).", "LAK ground state, with core levels and field gradients, in VASP (167 atoms): 754 s on 16 vCPUs (AMD EPYC).", "HSE06 ground state, with core levels and field gradients, in VASP (167 atoms): 4,125 s on 16 vCPUs (AMD EPYC)."]}